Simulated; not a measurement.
{"formula": "Nb4VW5", "space_group": "P4/mmm", "property": "optical response and colour of a metal", "method": {"name": "r²SCAN", "program": "dft", "known_error": "In our tests on 21 metals, its reflectance near 633 nm missed the measured one by 4 percentage points in the median, but by 19 to 28 in copper, TiN and AuAl₂, and in an earlier test by 38 in VN."}, "notes": ["The spectrum is that of independent particles, without local fields or spin–orbit coupling. The free electrons' damping isn't calculated, but taken as 0.1 eV. The transitions between bands are smeared by 0.1 eV, and their lifetimes, which would smooth peaks and dips, are left out.", "A reflectance is a flat surface's at normal incidence, and the colour is that of its mirror reflection in daylight. They and ε are means over polarisations. The film is free-standing and has that mean ε, and the sunlight is AM1.5G. The sphere is far smaller than the wavelength, and a value for a range is a mean over photon energy.", "The lowest plasmon is taken as the first energy at which ε₁ rises through zero with an ε₂ under 2, or under 5 if that zero is sharp. The strongest peak of energy loss can lie far higher. Over 8 eV ε₁ often grazes zero, so the plasmon can be many eV wide, and another zero could have counted. Its energy hasn't been tested against measurement."], "values": {"unscreened_plasma_energy_of_free_electrons_eV": 7.61, "least_unscreened_plasma_energy_over_polarisations_eV": 6.91, "polarisation_of_plasmon_and_onset": "across c", "lowest_plasmon_eV": 14.53, "interband_onset_eV": null, "reflectance_percent": {"450 nm": 55, "550 nm": 56, "633 nm": 58, "650 nm": 60}, "permittivity_at_633_nm": {"ε1": -3.7, "ε2": 21}, "interband_ε2": {"0.5 eV": 44, "0.75 eV": 29, "1 eV": 25, "1.25 eV": 25, "1.5 eV": 26, "2 eV": 20, "3 eV": 20, "5 eV": 25}, "plasmonic_quality_−ε1/ε2_at_633_nm": 0.18, "colour_CIELAB": {"L*": 79, "a*": 1, "b*": 1, "C*": 1}, "sunlight_absorbed_by_an_opaque_piece_percent": 33, "daylight_through_a_10_nm_film_percent": 20, "width_of_hyperbolic_range_eV": 0.0, "absorption_of_a_small_sphere_in_water_um2_per_um3": {"400 to 700 nm": 12, "700 to 1350 nm": 4.2}, "mean_interband_ε2_from_800_to_2500_nm": 28}, "structure": {"cell": {"a": 3.199, "c": 15.981}, "sites": [["Nb", "2g", 0, 0, 0.1953], ["Nb", "2g", 0, 0, 0.3983], ["V", "1a", 0, 0, 0], ["W", "1d", 0.5, 0.5, 0.5], ["W", "2h", 0.5, 0.5, 0.0932], ["W", "2h", 0.5, 0.5, 0.2964]], "relaxed_in": "r²SCAN", "starting_structure": "a calculated one from the Alexandria database"}, "ground_state": {"method": "r²SCAN", "program": "dft", "energy_above_hull_meV_per_atom": 48, "magnetic_order": "none"}, "notes_on_the_results": {"notes": ["The free electrons' plasma energy is 7.61 eV (7.9 across c and 6.9 along c). The plasmon is given for light polarised across c, where the crystal conducts best. That polarisation's ε₁ first rises through zero at 2.18 eV, but with an ε₂ of 22 that is too damped to count as a plasmon. The lowest zero that is sharp, or has little loss, is the plasmon at 14.53 eV.", "Up to 8 eV, the mean ε₂ of the transitions between bands has a local peak of 25 at 4.9 eV. For light polarised across c, the ε₂ of the transitions between bands is already over 1 at 0.3 eV, the lowest energy that is looked at, so no onset is given. A clear window, in which it stays under 1 just above the plasmon, is looked for only where the plasmon lies under 5 eV.", "Between 0.5 and 5 eV, a small sphere of it in water absorbs with its most prominent peak at 3.92 eV, where its cross-section for each volume is 27 μm² per μm³ and ε is 1.3 + 14i. The sphere's plasmon needs ε₁ near −3.5 and a small ε₂.", "From 2.86 eV to 3.25 eV, ε₁ is negative for one polarisation and positive for another, and that is the widest of several such stretches. But to count as hyperbolic it has to be larger in size than ε₂ in both, and no such range is 0.05 eV wide. Within that stretch it comes nearest at 3.04 eV, where ε is −1.3 + 20i across c and 0.81 + 19i along c."]}, "run_times": {"this_property": ["r²SCAN single point with independent-particle optics (10 atoms, 392 k-points, 170 bands, k·p interpolation between the k-points): 2.2 min on 4 vCPUs (AMD EPYC)."]}}